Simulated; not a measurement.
{"formula": "KNiPO4", "space_group": "Pna2_1", "property": "magnetic ground state among collinear orders", "method": {"name": "r²SCAN+U (U = 2.4 eV on Ni)", "program": "dft", "known_error": "On oxides and halides with a U in our tests, it told rightly whether a magnet has a net moment or is an antiferromagnet in 158 of 184, missed measured ordered moments by 0.3 μB on average, and gave an order to 10 of 11 that really have none. Its competing phases and elements may have used one too. Put on one zero, their energies agreed within 0.13 meV per atom in nine of ten, but about one magnetic run in fifty ended in another state."}, "notes": ["The moments are spins alone, and a site's is that within a sphere whose radius is about 0.4 of its atom's shortest bond.", "A label such as O2 counts that element's sites, in the structure's order.", "A real form can lie above another if it is made at high pressure or temperature. DFT can also misrank two forms, as r²SCAN puts rutile above anatase, and hcp Co above bcc.", "In our tests on oxides of divalent Mn or Ni, the gap in r²SCAN with a U was mostly too narrow, by up to 1.8 eV."], "caution": "Some of these results are doubtful; see the notes after them.", "structure": {"cell": {"a": 8.653, "b": 9.251, "c": 4.906}, "sites": [["K", "4a", -0.0006, 0.1849, 0], ["Ni", "4a", 0.154, 0.5427, 0.023], ["P", "4a", 0.2095, 0.374, 0.4569], ["O", "4a", 0.0478, 0.4161, 0.3342], ["O", "4a", 0.1827, 0.9826, 0.8121], ["O", "4a", 0.2121, 0.3858, 0.7679], ["O", "4a", 0.2459, 0.2181, 0.3731]], "relaxed_in": "r²SCAN+U (U = 2.4 eV on Ni)", "starting_structure": "a measured one from the Crystallography Open Database"}, "values": {"magnetic_order": "antiferromagnetic", "kind_of_order_is_decided_in_this_method": true, "net_moment_μB_per_formula_unit": 0.0, "site_moments_μB": {"Ni": [1.69, -1.69], "O2": [0.03, -0.03], "O3": [0.04, -0.04]}, "list_of_orders": [{"order": "the ground state's order (spins opposed in all of the Ni–Ni pairs at 3.71 Å, none at 5.49 Å and all at 6.93 Å)", "energy_meV_per_magnetic_atom": -5.8}, {"order": "spins opposed in all of the Ni–Ni pairs at 3.71 Å, half at 5.49 Å and half at 6.93 Å", "energy_meV_per_magnetic_atom": -5.1}, {"order": "spins opposed in all of the Ni–Ni pairs at 3.71 Å, all at 5.49 Å and none at 6.93 Å", "energy_meV_per_magnetic_atom": -4.3}, {"order": "spins opposed in half of the Ni–Ni pairs at 3.71 Å, half at 5.49 Å and all at 6.93 Å", "energy_meV_per_magnetic_atom": -2.7}, {"order": "parallel spins", "energy_meV_per_magnetic_atom": 0}]}, "ground_state": {"method": "r²SCAN+U", "program": "dft", "energy_above_hull_meV_per_atom": 28}, "notes_on_the_results": {"notes": ["By their coarse meshes of k-points, the list's energies can be several meV off.", "The crystal lies 28 meV per atom above another structure of this formula, one from OQMD in space group R-3.", "Spins are opposed in all of the Ni–Ni pairs at 3.71 Å and in none at 4.91 Å. The spins form alternating (011) layers, 1.8 to 2.5 Å apart.", "This is the lowest state found from 14 collinear starts. The list's distances and energies, per Ni, are from rougher runs with fewer k-points, on the structure relaxed from parallel spins. With the full k-points, and relaxed only where that promised a gain, this state lies 5.8 meV per Ni below parallel spins. Relaxing this order promised next to no gain, so its structure is the one to which the parallel start relaxed. The list leaves out further states, from −2.7 up."]}}